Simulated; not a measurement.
{"formula": "Ca3Pd7P4", "space_group": "C2/m", "property": "relaxed structure and formation energy", "method": {"name": "r²SCAN", "program": "dft", "known_error": "On compounds other than oxides and halides in our tests, it missed measured formation enthalpies by 0.06 eV per atom and volumes by 1.6% on average. Its competing phases and elements may have used any of our builds. Put on one zero, their energies agreed within 0.13 meV per atom in nine of ten, but about one magnetic run in fifty ended in another state."}, "notes": ["A learned potential took the relaxation's first steps, and DFT finished it. No distortion of lower symmetry was looked for, except any that an order of spins or orbitals brings, so the crystal may be unstable against one.", "The hull is built from a list of measured and predicted phases of these elements, in the same method. Most of those were relaxed by a learned potential and then loosely by DFT, which in a few left the potential's cell as it was.", "In our tests the cohesive energies of 22 transition metals missed by 0.4 eV per atom on average, and a compound carries its elements' errors in proportion.", "The states at the Fermi level are averaged over about 0.1 eV.", "A label such as Ca1 counts that element's sites, in the structure's order.", "The formation energy is relative to fcc Ca, fcc Pd (ferromagnetic in r²SCAN, unlike the real metal; the moments lower that metal by about 10 meV per Pd atom) and black P (measured enthalpies usually start from red P or else from white P, which lies higher).", "Our list of phases has no other structure of this formula, so none was compared."], "values": {"formation_energy_eV_per_atom": -0.888, "energy_above_hull_meV_per_atom": 45, "cohesive_energy_eV_per_atom": 4.35, "band_gap_eV": 0.0, "states_at_fermi_level_per_eV_per_atom": 0.45, "unenhanced_sommerfeld_coefficient_mJ_per_K2_per_mol_of_atoms": 1.05, "density_g_per_cm3": 6.98, "volume_Å3_per_atom": 16.8, "magnetic_order": "none", "dimensions_of_bonding": 3, "is_polar": false, "nearest_neighbours_Å": {"Pd–P": 2.4, "Ca–Pd": 2.92, "Ca–P": 2.93}, "neighbours": {"Ca1": "6 P (2 at 2.96 and 4 at 3.08 Å) [CaP₆ octahedron, angles 82 to 98°]", "Ca2": "10 Pd at 2.92 to 3.21 Å and 4 P (2 at 2.93 and 2 at 2.97 Å) [1 more P at 3.71 Å]", "Pd1": "2 P at 2.43 Å (180° apart), 4 Ca at 2.96 Å and 4 Pd at 2.99 Å", "Pd2": "3 P (2 at 2.40 and 1 at 2.50 Å), 4 Pd (2 at 2.78 and 2 at 2.88 Å) and 4 Ca (1 at 2.92, 2 at 3.12 and 1 at 3.20 Å) [1 more Pd at 3.18 Å]", "Pd3": "4 P (1 at 2.47, 1 at 2.49 and 2 at 2.62 Å), 3 Pd (1 at 2.80 and 2 at 2.91 Å) and 3 Ca (2 at 3.01 and 1 at 3.21 Å) [PdP₄ tetrahedron, angles 100 to 113°]", "Pd4": "3 P (1 at 2.44 and 2 at 2.49 Å), 5 Pd (1 at 2.80, 2 at 2.88 and 2 at 2.99 Å) and 4 Ca (1 at 3.06, 1 at 3.14 and 2 at 3.18 Å)", "P1": "6 Pd (1 at 2.43, 3 at 2.49 and 2 at 2.62 Å) and 3 Ca (2 at 2.93 and 1 at 2.96 Å)", "P2": "5 Pd at 2.40 to 2.50 Å and 4 Ca (2 at 2.97 and 2 at 3.08 Å)"}, "lowest_mixture_of_other_formulas": [{"formula": "Ca2Pd4P3", "space_group": "I-4m2", "share_of_atoms": 0.643, "formation_energy_eV_per_atom": -0.978, "structure_is_by_analogy": true}, {"formula": "CaPd3P", "space_group": "Aea2", "share_of_atoms": 0.357, "formation_energy_eV_per_atom": -0.852, "structure_is_from": "OQMD"}], "energy_above_that_mixture_meV_per_atom": 45}, "structure": {"cell": {"a": 15.393, "b": 4.018, "c": 9.342, "beta": 125.5}, "sites": [["Ca", "2a", 0, 0, 0], ["Ca", "4i", 0.3263, 0, 0.3269], ["Pd", "2c", 0, 0, 0.5], ["Pd", "4i", 0.1738, 0, 0.4175], ["Pd", "4i", 0.3022, 0, 0.9621], ["Pd", "4i", 0.4906, 0, 0.7271], ["P", "4i", 0.1067, 0, 0.8194], ["P", "4i", 0.3333, 0, 0.7302]], "relaxed_in": "r²SCAN", "before_relaxation": {"source": "a calculated one from the Open Quantum Materials Database", "space_group": "C2/m", "cell": {"a": 15.483, "b": 4.042, "c": 9.398, "beta": 125.32}, "sites": [["Ca", "2a", 0, 0, 0], ["Ca", "4i", 0.3258, 0, 0.3255], ["Pd", "2c", 0, 0, 0.5], ["Pd", "4i", 0.1728, 0, 0.4177], ["Pd", "4i", 0.3034, 0, 0.9624], ["Pd", "4i", 0.4907, 0, 0.7267], ["P", "4i", 0.1072, 0, 0.8202], ["P", "4i", 0.3331, 0, 0.7298]]}}, "notes_on_the_results": {"notes": ["Through its 6 P, Ca1 shares edges with 4 Ca and 10 Pd, and corners with 8 Ca (Ca–P–Ca 137 to 143°) and 12 Pd. Through its 4 P, Ca2 shares edges with 3 Ca and 5 Pd, and corners with 4 Ca (Ca–P–Ca 137 to 143°) and 12 Pd. Through its 2 to 4 P, each Pd shares edges with 0 to 5 Ca and 0 to 3 Pd, and corners with 3 to 8 Ca and 8 to 13 Pd (Pd–P–Pd 73 to 147°).", "The relaxed crystal is itself among the listed phases, one from OQMD.", "No lower state came from starting with parallel spins."]}, "run_times": {"relaxation_and_ground_state": ["The learned potential PET-MAD, first guess at the structure, which DFT may not use (14 atoms): 9 s on 4 vCPUs (Intel Xeon).", "r²SCAN single point, 2 runs (14 atoms): 19 s (40 k-points, spin-polarised) and 20 s (135 k-points, light settings) on 4 vCPUs (AMD EPYC).", "r²SCAN single point, 3 runs (14 atoms): from 10 s (135 k-points, spin-polarised, light settings) to 22 s (384 k-points) on 16 vCPUs (AMD EPYC), summing to 43 s.", "r²SCAN relaxation (14 atoms, 160 k-points, 5 steps): 17 s on 16 vCPUs (AMD EPYC).", "r²SCAN single point with band energies (14 atoms, 225 k-points, bands at 309 k-points): 19 s on 16 vCPUs (AMD EPYC).", "Together these used 24 vCPU-minutes."]}}